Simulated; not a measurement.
{"formula": "LiMnBr4", "space_group": "P2/m", "property": "plasma frequency and Fermi velocity", "method": {"name": "r²SCAN+U+rVV10 (U = 1.7 eV on Mn)", "program": "The DFT code and BoltzTraP2 26.3.1", "known_error": "In our tests on 28 metals, its plasma frequencies missed the measured ones by 13% in the median and were mostly too high, most of all in the magnets Fe and FeSn, at 1.7 and 2.6 times the measured."}, "notes": ["BoltzTraP2 interpolated the bands from 954 irreducible k-points. The sums over the Fermi surface are at 300 K, without spin–orbit coupling. The plasma frequency is Drude's, unscreened. All electrons are taken to have one mean free path λ, which isn't calculated. Correlations that make electrons heavier are left out.", "These figures depend on the U, and this method can leave a real Mott insulator metallic.", "These are the figures of the magnetic order that is given, and can change much with that order.", "The remaining notes are on the crystal's structure and ground state.", "r²SCAN+U+rVV10 can choose the wrong magnetic order, or give one to a crystal that really has none."], "caution": "Some of these results are doubtful; see the notes after them.", "structure": {"cell": {"a": 6.436, "b": 3.809, "c": 6.139, "beta": 88.48}, "sites": [["Li", "1a", 0, 0, 0], ["Mn", "1e", 0.5, 0.5, 0], ["Br", "2m", 0.338, 0, 0.7581], ["Br", "2n", 0.1848, 0.5, 0.2382]], "relaxed_in": "r²SCAN+U+rVV10 (U = 1.7 eV on Mn)", "starting_structure": "a calculated one from the Alexandria database"}, "values": {"plasma_frequency_eV": 0.89, "rms_fermi_velocity_1e5_m_per_s": 2.11, "resistivity_times_mean_free_path_1e-16_ohm_m2": 146, "lowest_plasma_frequency_eV": 0.66, "highest_plasma_frequency_eV": 1.08, "resistivity_times_mean_free_path_along_best_axis_1e-16_ohm_m2": 86.5, "resistivity_times_mean_free_path_along_worst_axis_1e-16_ohm_m2": 250, "spin_polarisation_of_current_percent": 100}, "ground_state": {"method": "r²SCAN+U+rVV10", "program": "dft", "energy_above_hull_meV_per_atom": 48, "magnetic_order": "ferromagnetic"}, "notes_on_the_results": {"notes": ["The plasma frequency is 1.08 eV along b, 0.87 at 9° from [10−1] and 0.66 at 12° from [101], with a root mean square of 0.89.", "The resistivity times λ is 86.5 × 10⁻¹⁶ Ω m² along b, 198 at 3° from [10−1] and 250 along [101], with a harmonic mean of 146.", "The mean plasma frequency is 0.89 eV for the majority spin and 0.00 eV for the minority spin, which add in squares. In these sums the two spins have 0.17 and 0.00 states per eV and atom. With one relaxation time, the current's spin polarisation is 100%, in favour of the majority spin.", "In this method it has few carriers, whose number rests on a slight overlap of the bands, so these figures are only rough.", "The remaining notes are on the crystal's structure and ground state.", "Another structure of this formula, one built by analogy with a form of LiMnCl₄, in space group P-1, lies 9 meV per atom below the crystal.", "The crystal comes out as a metal with its U, which suits insulators: a U favours moments, and an order of charges or orbitals that would open a gap can be missed."]}, "run_times": {"this_property": ["r²SCAN+U+rVV10 single point with band energies, 5 runs (6 atoms, 576 k-points, spin-polarised): from 17 s (bands at 320 k-points) to 39 s (bands at 954 k-points) on 16 vCPUs, summing to 2.0 min.", "BoltzTraP2, band interpolation and Boltzmann transport, 3 runs (6 atoms, 7 bands): from 3 s (144 irreducible k-points) to 6 s (954 irreducible k-points) on 4 vCPUs (AMD EPYC), summing to 12 s.", "Together these used 33 vCPU-minutes."]}}